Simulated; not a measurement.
{"formula": "HgZnTe2", "space_group": "I-42d", "property": "band gap under pressure", "method": {"name": "r²SCAN+rVV10, from cells of slightly less and more volume with the shape and atoms relaxed, at 0 K", "program": "dft", "known_error": "In our tests of r²SCAN on nine mostly stiff crystals without moments, the gap's dE/d ln V was on average 1.0 eV from the measured one and its dE/dP 7 meV per GPa, though a soft crystal's error per GPa can be many times that."}, "notes": ["The remaining notes are on the crystal's structure and ground state.", "The ground state's two gaps alone don't show whether spin–orbit coupling has inverted the bands.", "Without spin–orbit coupling, a narrow gap in r²SCAN+rVV10 of a compound of Sb, Te, Hg or Tl can be too wide as well as too narrow.", "With spin–orbit coupling a gap in r²SCAN+rVV10 is usually too narrow, unless the bands are inverted, so it needn't be nearer the real one than the gap without."], "caution": "Some of these results are doubtful; see the notes after them.", "values": {"gap_slope_with_pressure_meV_per_GPa": 75.1, "gap_slope_with_log_volume_eV": -3.58, "least_direct_gap_slope_with_log_volume_eV": -3.58, "hydrostatic_bulk_modulus_GPa": 47.7}, "structure": {"cell": {"a": 6.314, "c": 12.511}, "sites": [["Hg", "4a", 0, 0, 0], ["Zn", "4b", 0, 0, 0.5], ["Te", "8d", 0.2759, 0.25, 0.125]], "relaxed_in": "r²SCAN+rVV10", "starting_structure": "a calculated one from the Open Quantum Materials Database"}, "ground_state": {"method": "r²SCAN+rVV10", "program": "dft", "energy_above_hull_meV_per_atom": 3, "band_gap_eV": 0.59, "band_gap_with_spin_orbit_eV": 0.34, "magnetic_order": "none"}, "notes_on_the_results": {"notes": ["With 2% less and more volume (steps of 0.02 in ln V), and the shape and atoms relaxed, the pressure changes by +1.00 and −0.91 GPa, which is a bulk modulus of 47.7 GPa. Each 1% of volume changes a by 0.33% and c by 0.34%.", "The r²SCAN+rVV10 gap changes by +72 meV when squeezed and by −71 meV when stretched, so dE/d ln V is −3.58 eV and dE/dP is 75.1 meV per GPa.", "The gap stays direct, so the least direct gap has nearly the same slope.", "Spin–orbit coupling may invert the bands, and these values, which leave it out, could then be far off."]}, "run_times": {"this_property": ["r²SCAN+rVV10 relaxation in a fixed cell, 5 runs (8 atoms, 147 k-points): from 18 s (1 step) to 43 s (3 steps) on 16 vCPUs (AMD EPYC), summing to 2.8 min.", "r²SCAN+rVV10 single point with band energies, 3 runs (8 atoms, 5×5×5 k-mesh, bands at 31 k-points): 29 to 32 s each on 4 vCPUs (AMD EPYC), summing to 92 s.", "Together these used 50 vCPU-minutes."]}}